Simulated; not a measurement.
{"formula": "LiBaAs", "space_group": "P-6m2", "property": "point defect", "of": {"defect": "Ba vacancy"}, "method": {"name": "r²SCAN+rVV10 supercell at one k-point, searched from several starting structures in PBEsol, corrected for its size, and set against HSE06's band edges", "program": "VASP 6.6.1, with our DFT code for the band edges and the permittivity, and pydefect 0.10.1 for the correction"}, "notes": ["Charges from +4 to −2 were calculated, in a supercell of 48 atoms whose images lie 11.9 Å apart. There, at one mean-value k-point, away from Γ, VASP relaxed 20 defect structures with PBEsol, and then, with r²SCAN+rVV10, the best at each charge that the defect held. A relaxation stops, often at its first step in the second functional, once it is predicted to gain under 4 meV more in the first or 8 meV in the second, and that gain is counted. One that runs out of steps may have up to 50 meV left. The size correction (after Kumagai and Oba) uses a static permittivity of 14 to 31 by axis.", "The remaining notes are on the crystal's structure and ground state.", "A real form can lie above another if it is made at high pressure or temperature. DFT can also misrank two forms, as r²SCAN puts rutile above anatase, and hcp Co above bcc."], "caution": "Some of these results are doubtful; see the notes after them.", "structure": {"cell": {"a": 4.506, "c": 4.571}, "sites": [["Li", "1a", 0, 0, 0], ["Ba", "1d", "1/3", "2/3", 0.5], ["As", "1e", "2/3", "1/3", 0]], "relaxed_in": "r²SCAN+rVV10", "starting_structure": "a calculated one from the Materials Project"}, "values": {"host_band_gap_eV": 1.22, "stable_charges": [2, -2], "further_charges_may_be_stable": true, "transition_levels": [{"charges": "+2/-2", "above_valence_band_eV": 0.11, "below_conduction_band_eV": 1.11}], "formation_energy_with_fermi_level_at_valence_band_top_eV": {"+4": 4.06, "+3": 3.79, "+2": 3.21, "+1": 3.33, "0": 3.48, "-2": 3.65}, "formation_energy_with_fermi_level_in_mid_gap_eV": 2.43, "growth_for_these_energies": {"favours_the_defect": "most", "chemical_potentials_from_elements_at_0_K_eV": {"Ba": -1.29}, "in_equilibrium_with": ["solid Li₄BaAs₂ from OQMD", "solid Ba₅As₄ (structure by analogy)"]}, "opposite_growth": {"chemical_potentials_from_elements_at_0_K_eV": {"Ba": -0.12}, "in_equilibrium_with": ["solid Li₄BaAs₂ from OQMD", "solid Ba₅As₃ from the Materials Project"], "adds_to_formation_energy_eV": 1.18}}, "ground_state": {"method": "r²SCAN+rVV10", "program": "our DFT code", "energy_above_hull_meV_per_atom": 44, "magnetic_order": "none"}, "notes_on_the_results": {"notes": ["Aligned by the mean electrostatic potential, HSE06's valence-band top lies 0.24 eV below r²SCAN+rVV10's, and its conduction-band bottom 0.09 eV above r²SCAN+rVV10's, whose gap is 0.89 eV with the supercell's settings. Unless it is said below, a deep level stays put while those edges move, so its depth changes by that edge's shift.", "The level (+2/−2) takes more than one electron at once, but there the charge +1 lies 0.01 eV higher, 0 lies 0.05 eV higher and −1 lies 0.07 eV higher by a hydrogen-like estimate, so near that a negative U isn't shown.", "At a charge of −2, its 6 nearest Li (at first 3.46 Å away) move about 0.25 Å inwards, and its 6 nearest As (at first 3.46 Å away) move about 0.15 Å outwards. At a charge of +2, one As atom nearby moves 3.2 Å, into the empty site, and then has 2 As at 2.57 Å and 4 Li at 2.58 to 2.91 Å.", "At a charge of 0 it or the atoms near it can rearrange, but the best such structure that was found misses being stable by 0.05 eV where it comes nearest: one As atom nearby moves 2.8 Å, into the empty site, and then has 3 Li at 2.38 to 2.60 Å and 1 As at 2.63 Å.", "At a charge of 0 or above, the vacancy's holes can bond the anions around it in many ways. So further starting structures brought those anions together, or moved one towards the empty site. The most promising new structures, if any, were also relaxed in r²SCAN+rVV10, and count where it finds them clearly lower. A still lower one isn't ruled out. That near the valence-band top, and at so high a charge, (+2/−2) may not lie in the gap at all, given the error of the correction for the cell's size.", "At a charge of +3, where it isn't stable, the last carriers may be the band's own, which only so small a cell holds near the defect. At a charge of +2 it has in effect become As on Ba's site beside a vacancy of As. No barrier to that change was calculated, so a plain vacancy may persist, with other levels. Only the nearest neighbours are listed, so longer bonds may be left out.", "The remaining notes are on the crystal's structure and ground state.", "The crystal lies 44 meV per atom above another structure of this formula, one built by analogy with a form of LiBaP, in space group P6_3/mmc.", "At its size, the gap in r²SCAN+rVV10 is typically 20 to 40% too narrow, by our tests, and can be under half the real one."], "on_the_method": {"known_error": "This sort of defect wasn't checked systematically, but donors' levels deeper than 0.1 eV were 0.4 eV from measured ones on average, and anion vacancies' 0.6 eV; formation energies were 0.5 eV off for Schottky and Frenkel pairs, nearly all in halides, and a like calculation of neutral oxygen vacancies was 0.8 eV off."}}, "run_times": {"this_property": ["Our DFT code, r²SCAN single point, 2 runs (3 atoms): 7 s (5×5×5 k-mesh) and 7 s (8×8×8 k-mesh) on 4 vCPUs (AMD EPYC).", "Our DFT code, r²SCAN single point with band energies, 2 runs (3 atoms, 7×7×7 k-mesh): 7 s (bands at 3 k-points) and 11 s (bands at 133 k-points) on 4 vCPUs (AMD EPYC).", "Our DFT code, HSE06 single point with band energies (3 atoms, 6×6×6 k-mesh, bands at 1 k-point): 21 s on 16 vCPUs (AMD EPYC).", "Our DFT code, r²SCAN single point with band energies (3 atoms, 7×7×7 k-mesh, bands at 4 k-points): 8 s on 4 vCPUs (Intel Xeon).", "Our DFT code, r²SCAN DFPT Γ-point phonons, permittivity and Born charges with their ground state (3 atoms, 7×7×7 k-mesh, further k-points of its own for the field's response): 59 s on 4 vCPUs (Intel Xeon).", "pydefect, finite-size charge corrections, 24 runs: 2 to 3 s each on 4 vCPUs, summing to 49 s.", "Its runs, timed or not, include those on the perfect crystal, and any on an element, but not those behind its hull of competing phases."]}}